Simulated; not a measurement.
{"formula": "C14H10N4O3", "space_group": "P-1", "property": "effective masses", "method": {"name": "r²SCAN+rVV10 without spin–orbit coupling or phonons, as the bare bands' conductivity masses, averaged over each edge's carriers at 300 K", "program": "The DFT code and BoltzTraP2 26.3.1"}, "notes": ["A carrier's mass is the harmonic mean over directions.", "The distance to the next band is the least at one k-point, among the states within 0.1 eV of the edge.", "A density-of-states mass gives the effective density of states at 300 K, and can lie under the conductivity mass where a band isn't parabolic.", "Coordinates of k are in the reciprocal axes of the conventional cell."], "caution": "The crystal's structure or ground state is in some doubt; see the notes after the results.", "values": {"electron_mass_mₑ": 9.0, "electron_masses_by_direction_mₑ": {"at 27° from [1−1−1]": 6.4, "at 19° from [101]": 8.9, "at 15° from b": 16}, "electron_density_of_states_mass_mₑ": 7.9, "effective_density_of_conduction_states_at_300_K_per_cm3": 5.6e+20, "conduction_bottom_at": "zone-boundary point k = (0.5, −0.5, 0.5)", "distance_to_the_next_conduction_band_eV": 0.03, "hole_mass_mₑ": 3.9, "hole_masses_by_direction_mₑ": {"at 8° from b": 2.2, "at 14° from the normal to the bc plane": 3.4, "normal to the ab plane": 44}, "hole_density_of_states_mass_mₑ": 4.2, "effective_density_of_valence_states_at_300_K_per_cm3": 2.2e+20, "valence_top_at": "zone-boundary point k = (0, 0, 0.5)", "distance_to_the_next_valence_band_eV": 0.18}, "structure": {"cell": {"a": 5.696, "b": 9.453, "c": 12.039, "alpha": 111.35, "beta": 96.89, "gamma": 99.52}, "sites": [["C", "2i", 0.0385, 0.2196, 0.2158], ["C", "2i", 0.0819, 0.1908, 0.4238], ["C", "2i", 0.1318, 0.1738, 0.3053], ["C", "2i", 0.1425, 0.1854, 0.1127], ["C", "2i", 0.2419, 0.6508, 0.3447], ["C", "2i", 0.2419, 0.1104, 0.4719], ["C", "2i", 0.2464, 0.657, 0.2308], ["C", "2i", 0.3201, 0.0917, 0.2879], ["C", "2i", 0.3356, 0.1111, 0.0982], ["C", "2i", 0.3947, 0.5747, 0.3896], ["C", "2i", 0.4103, 0.5907, 0.1636], ["C", "2i", 0.4254, 0.061, 0.186], ["C", "2i", 0.433, 0.4831, 0.7916], ["C", "2i", 0.4434, 0.4916, 0.6791], ["H", "2i", 0.0275, 0.2212, 0.6258], ["H", "2i", 0.1077, 0.7197, 0.7759], ["H", "2i", 0.1241, 0.714, 0.1953], ["H", "2i", 0.3046, 0.5343, 0.8441], ["H", "2i", 0.3232, 0.5504, 0.6443], ["H", "2i", 0.3856, 0.5701, 0.4775], ["H", "2i", 0.4126, 0.0952, 0.0181], ["H", "2i", 0.4153, 0.5984, 0.0763], ["H", "2i", 0.4281, 1.0001, 0.8239], ["H", "2i", 0.5128, -0.0039, 0.3969], ["O", "2i", 0.1309, 0.7134, 0.975], ["O", "2i", 0.1451, 0.2021, 0.9264], ["O", "2i", 0.2544, 0.0946, 0.5703], ["N", "2i", 0.0471, 0.2281, 0.0155], ["N", "2i", 0.0718, 0.7334, 0.5213], ["N", "2i", 0.0845, 0.7269, 0.4119], ["N", "2i", 0.378, 0.0535, 0.3862]], "relaxed_in": "r²SCAN+rVV10", "starting_structure": "a measured one from the Crystallography Open Database"}, "ground_state": {"method": "r²SCAN+rVV10", "program": "dft", "energy_above_hull_meV_per_atom": 334, "magnetic_order": "none"}, "notes_on_the_results": {"notes": ["The remaining notes are on the crystal's structure and ground state.", "Its volume ends 5% smaller than in the measured structure from which it began. The calculation leaves out thermal and zero-point expansion.", "In our tests on crystals of molecules, so narrow a gap in r²SCAN+rVV10 was typically 25 to 40% narrower than HSE06's, which may itself be too narrow."], "on_the_method": {"known_error": "We have no test on crystals of molecules or on bands as narrow as its electrons' and holes', whose masses depend strongly on the functional, and whose real carriers often hop as small polarons."}}, "run_times": {"this_property": ["r²SCAN+rVV10 single point with band energies, 5 runs (62 atoms, 24 k-points): from 23 s (bands at 50 k-points) to 67 s (bands at 320 k-points) on 16 vCPUs, summing to 3.5 min.", "BoltzTraP2, band interpolation and Boltzmann transport (62 atoms, 6 bands, 354 irreducible k-points): 4 s on 4 vCPUs (AMD EPYC).", "Together these used 57 vCPU-minutes."]}}